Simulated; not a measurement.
{"formula": "Sr2CuRh3O8", "space_group": "Cm", "property": "refractive index and optical absorption", "method": {"name": "r²SCAN by independent particles, moved to HSE06's gap, without excitons, local fields, phonons or spin–orbit coupling", "program": "dft", "known_error": "We have no test on magnets, and in our tests on 54 other crystals with direct gaps over 1.2 eV, it missed the refractive index measured below the gap by 3% on average."}, "notes": ["The onsets share the error of HSE06's gap. In our tests on 44 magnetic insulators of 3d metals, HSE06 missed the measured gap, mostly an edge of absorption, by 0.7 eV on average, and was usually too wide.", "The remaining notes are on the crystal's structure and ground state.", "r²SCAN binds monovalent Cu in oxides too weakly against divalent Cu and the metal, by about 0.1 eV for each Cu atom in our test against measurement. So it makes Cu₂O unstable against CuO and Cu, though the real one is stable.", "r²SCAN can choose the wrong magnetic order, or give one to a crystal that really has none."], "caution": "Some of these results are doubtful; see the notes after them.", "values": {"refractive_index_at_long_wavelengths": 3.03, "electronic_permittivity": 9.18, "refractive_index_at_589_nm": 1.95, "refractive_index_at_589_nm_by_polarisation": {"along b": 1.52, "at 12° from a": 1.97, "at 24° from c": 2.31}, "birefringence_at_long_wavelengths": 0.947, "birefringence_at_589_nm": 0.788, "abbe_number": null, "onset_of_direct_absorption_at_1_per_μm_eV": 1.01, "onset_above_band_gap_eV": 0.09, "onset_of_direct_absorption_at_10_per_μm_eV": 1.07, "direct_absorption_at_589_nm_per_μm": 9.3, "efficiency_of_an_ideal_solar_cell_0.5_μm_thick_by_direct_absorption_percent": 28.2}, "structure": {"cell": {"a": 10.519, "b": 6.346, "c": 7.015, "beta": 125.57}, "sites": [["Sr", "2a", 0, 0, 0], ["Sr", "2a", 0.3608, 0, 0.0935], ["Cu", "2a", 0.5502, 0, 0.6784], ["Rh", "2a", 0.0061, 0, 0.4978], ["Rh", "4b", 0.2561, 0.2515, 0.5023], ["O", "2a", 0.2455, 0, 0.6798], ["O", "2a", 0.2768, 0, 0.3408], ["O", "2a", 0.7313, 0, 0.6678], ["O", "2a", 0.7679, 0, 0.3256], ["O", "4b", 0.0244, 0.2163, 0.3096], ["O", "4b", 0.4998, 0.2809, 0.7022]], "relaxed_in": "r²SCAN", "starting_structure": "a calculated one from the Alexandria database"}, "ground_state": {"method": "r²SCAN", "program": "dft", "energy_above_hull_meV_per_atom": 82, "magnetic_order": "antiferromagnetic"}, "notes_on_the_results": {"notes": ["Every transition is moved up by 0.62 eV, which makes the least direct gap 0.93 eV, as in HSE06. That is also its band gap, to within 0.02 eV.", "The transition across r²SCAN's least direct gap is forbidden or nearly so: its Kane energy 2|p|²/m is under 0.01 eV. No transition at that point up to 3.0 eV higher has a mean Kane energy of 1 eV.", "The polarisations' onsets lie close together: their spread, from where one reaches 1 per μm to where all do, is 0.03 eV.", "Up to 8 eV, the mean ε₂, smoothed by 0.1 eV, has peaks of 11 at 1.3 eV, 4.7 at 4.3 eV and 6.5 at 6.7 eV.", "Light of 589 nm lies above the direct gap, so the index there is the real part of a complex one, which we haven't tested and which can change fast with the wavelength. The mean index rises by 0.9990 from 656 to 486 nm, for an Abbe number of 0.9, which doesn't count, since the crystal absorbs at or near those wavelengths.", "Sunlight (AM1.5G) offers 52.1 mA/cm² above the band gap of 0.92 eV, of which a film 500 nm thick on a mirror, with no reflection at its front, absorbs 48.7. With only the radiative loss of a perfect absorber with that gap, a film's efficiency would be 28.2%. That is as uncertain as the absorption near the edge.", "The shift exceeds the gap that it corrects, so the strength of the absorption near the edge is uncertain. Where that absorption is strong, the index is uncertain too, even at long wavelengths. In a magnet one shift for all transitions is crude, and those within an ion's own shell, which colour many such crystals, are missing.", "HSE06 can hold up moments and open a false gap in a compound of a 4d or 5d metal that is really a metal, as many ruthenates and molybdates are.", "The remaining notes are on the crystal's structure and ground state.", "The crystal's relaxation began in space group R3m with 14 atoms in the primitive cell, and didn't keep that symmetry.", "Without a U, the gap in r²SCAN of a compound with moments on an open d shell can be several times too narrow.", "The ground state leaves out spin–orbit coupling, which is strong on Rh, and can change or remove the moments, and with them the order and any gap."]}, "run_times": {"this_property": ["HSE06 single point with band energies, 3 runs (28 atoms, 24 k-points, bands at 5 k-points, spin-polarised): 1.8 to 2.1 min each on 16 vCPUs (AMD EPYC), summing to 6.0 min.", "PBEsol+U single point, 6 runs (28 atoms, 9 k-points, spin-polarised): 13 to 24 s each on 4 vCPUs (AMD EPYC), summing to 1.9 min.", "PBEsol+U search for the lowest filling of the orbitals (28 atoms, 9 k-points, spin-polarised, light settings): 60 s on 4 vCPUs (AMD EPYC).", "r²SCAN single point with independent-particle optics (28 atoms, 108 k-points, 271 bands, k·p interpolation between the k-points, spin-polarised): 2.9 min on 16 vCPUs (AMD EPYC).", "r²SCAN single point with independent-particle optics (28 atoms, 108 k-points, 1 k-point for the optics, 83 empty bands, spin-polarised): 96 s on 16 vCPUs (AMD EPYC).", "Together these used 3.0 vCPU-hours."]}}